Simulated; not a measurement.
{"formula": "CsLiHgS2", "space_group": "Cmme", "property": "point defect", "of": {"defect": "La on Hg's site"}, "method": {"name": "HSE06 supercell at one k-point, with the atoms held where r²SCAN+rVV10 left them after a search in PBEsol, and corrected for its size", "program": "VASP 6.6.1, with our DFT code for the band gap and the permittivities, and pydefect 0.10.1 for the correction"}, "notes": ["Charges from +1 to −1 were calculated, in a supercell of 50 atoms whose images lie 9.9 Å apart. There, at one mean-value k-point, away from Γ, VASP relaxed eleven defect structures with PBEsol, and then, with r²SCAN+rVV10, the best at each charge that the defect held. A relaxation stops, often at its first step in the second functional, once it is predicted to gain under 4 meV more in the first or 8 meV in the second, and that gain is counted. One that runs out of steps may have up to 50 meV left. The size correction (after Kumagai and Oba) uses a static permittivity of 7.2 to 9.1 by axis.", "This La has its usual valence at a charge of +1, so at −1 the last electrons may be trapped on the host's atoms beside it. Only the nearest neighbours are listed, so longer bonds may be left out.", "The remaining notes are on the crystal's structure and ground state.", "The gap in r²SCAN+rVV10 is typically 20 to 30% too narrow, by our tests.", "With spin–orbit coupling a gap in r²SCAN+rVV10 is usually too narrow, so it needn't be nearer the real one than the gap without."], "caution": "Some of these results are doubtful; see the notes after them.", "structure": {"cell": {"a": 6.146, "b": 14.265, "c": 6.137}, "sites": [["Cs", "4g", 0, 0.25, 0.26], ["Li", "4a", 0.25, 0, 0], ["Hg", "4d", 0, 0, 0.5], ["S", "8m", 0, 0.1057, 0.7886]], "relaxed_in": "r²SCAN+rVV10", "starting_structure": "a guess, made by putting other elements into another crystal's structure, and relaxing or resizing it with learned potentials"}, "values": {"host_band_gap_eV": 3.49, "stable_charges": [1, -1], "transition_levels": [{"charges": "+1/-1", "above_valence_band_eV": 2.3, "below_conduction_band_eV": 1.19}]}, "ground_state": {"method": "r²SCAN+rVV10", "program": "our DFT code", "energy_above_hull_meV_per_atom": 0, "magnetic_order": "none"}, "notes_on_the_results": {"notes": ["VASP then ran HSE06 on three of the defect's structures and on the perfect cell, with the atoms held. Those are the states that were stable in r²SCAN or might become so, with any other spin that lay lowest in PBEsol but that neither of the two could hold, and the hybrid hasn't tested any other charge. The valence-band top is the perfect cell's highest level, moved by r²SCAN's step from its k-point to the true top, and the gap of 3.5 eV is HSE06's by our DFT code. These values leave out spin–orbit coupling, which narrows the ground state's gap by 0.20 eV.", "As the Fermi level rises through the gap, the defect's charge goes from +1 to −1. (+1/−1) lies 2.30 eV above the valence-band top and 1.19 eV below the conduction-band bottom. It takes more than one electron at once (negative U), and there the charge 0 lies 0.35 eV higher.", "Counting from the valence-band top, the study from r²SCAN+rVV10's energies, in the same gap, has (+1/−1) at 2.28 eV.", "At a charge of +1, it has 5 S at 2.65 to 3.22 Å and 2 Li at 3.00 to 3.04 Å, where Hg had 2 S at 2.33 Å, and lies 1.3 Å off the site. At a charge of −1, it has 4 S at 2.71 to 2.77 Å and 1 Li at 3.22 Å, where Hg had 2 S at 2.33 Å, and lies 0.4 Å off the site, and one S atom has moved 1.5 Å towards the defect's site.", "At a charge of −1 at least one starting structure didn't settle, or rearranged the whole cell, and is left out. Where La has a partly filled d or f shell, its levels are less sure, since its structures and spins come from semilocal functionals, and a hybrid too can misplace such a shell.", "HSE06 often makes so wide a gap too narrow, by a few tenths of an eV or, in the widest, by over 2 eV, so levels may lie further from one edge or both than is given, and one just inside the true gap may be missed.", "The remaining notes are on the crystal's structure and ground state.", "Learned potentials relaxed some other structures of this formula and put them higher, and DFT didn't calculate them, so one may still be lower."], "on_the_method": {"known_error": "Twenty donors' levels were 0.13 eV from measured ones on average, but the eight deeper than 0.1 eV were 0.3 off and the worst 1.2."}}, "run_times": {"this_property": ["Our DFT code, r²SCAN single point, 2 runs (10 atoms): 8 s (36 k-points) and 15 s (144 k-points) on 4 vCPUs (Intel Xeon).", "Our DFT code, r²SCAN single point with band energies, 4 runs (10 atoms): from 5 s (90 k-points, bands at 4 k-points) to 22 s (36 k-points, bands at 64 k-points) on 4 vCPUs, summing to 54 s.", "Our DFT code, HSE06 single point with band energies (10 atoms, 36 k-points, bands at 4 k-points): 46 s on 16 vCPUs (AMD EPYC).", "Our DFT code, r²SCAN DFPT Γ-point phonons, permittivity and Born charges with their ground state (10 atoms, 36 k-points, further k-points of its own for the field's response): 15 s on 16 vCPUs (AMD EPYC).", "pydefect, finite-size charge corrections, 11 runs: 1 to 3 s each on 4 vCPUs (AMD EPYC), summing to 21 s.", "Its runs, timed or not, include those on the perfect crystal, and the semilocal search for the defect's structures."]}}